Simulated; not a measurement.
{"formula": "Tl5I4Br", "space_group": "Immm", "property": "band gap", "method": {"name": "HSE06, without phonons or spin–orbit coupling, but for the values that name the coupling", "program": "dft", "known_error": "In our tests on ten halides of Tl or Pb, HSE06 without spin–orbit coupling missed the measured gap by 0.3 eV on average, either way."}, "notes": ["The change that spin–orbit coupling makes to the gap is from HSE06 made self-consistent with it.", "In our tests on five halides of Tl or Pb, HSE06's gap with the coupling was 0.4 to 1.0 eV narrower than the measured one.", "Coordinates of k are in the reciprocal axes of the conventional cell."], "values": {"band_gap_eV": 2.57, "gap_type": "direct", "valence_top_at": "zone-boundary point k = (0.5, 0.5, 0)", "conduction_bottom_at": "zone-boundary point k = (0.5, 0.5, 0)", "least_direct_gap_eV": 2.57, "band_gap_with_spin_orbit_eV": 2.23, "least_direct_gap_with_spin_orbit_eV": 2.23}, "structure": {"cell": {"a": 4.879, "b": 6.888, "c": 24.24}, "sites": [["Tl", "2a", 0, 0, 0], ["Tl", "4i", 0, 0, 0.2036], ["Tl", "4i", 0, 0, 0.4084], ["I", "4j", 0.5, 0, 0.1015], ["I", "4j", 0.5, 0, 0.3056], ["Br", "2d", 0.5, 0, 0.5]], "relaxed_in": "r²SCAN+rVV10", "starting_structure": "a calculated one from the Alexandria database"}, "ground_state": {"method": "r²SCAN+rVV10", "program": "dft", "energy_above_hull_meV_per_atom": 27, "band_gap_eV": 2.22, "band_gap_with_spin_orbit_eV": 1.89, "magnetic_order": "none"}, "notes_on_the_results": {"notes": ["The conduction bands are as low at the zone-boundary point k = (0, 0.5, 0.5), to within 0.01 eV."]}, "run_times": {"this_property": ["HSE06 single point with band energies, 2 runs (10 atoms): 18 s (15 k-points, bands at 2 k-points) and 26 s (25 k-points, bands at 3 k-points) on 16 vCPUs (Intel Xeon).", "HSE06+SOC single point with band energies (10 atoms, 15 k-points, bands at 2 k-points): 88 s on 32 vCPUs (Intel Xeon).", "Together these used 59 vCPU-minutes."]}}